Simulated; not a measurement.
{"formula": "LaIrAl", "space_group": "Pbcm", "property": "electric field gradients and quadrupole couplings", "method": {"name": "r²SCAN", "program": "dft", "known_error": "These runs use's own PAW data, which differ from the ground state's."}, "notes": ["The gradients are for atoms at rest. Vzz is the tensor's principal value of largest size. A coupling is the size of eQVzz/h, for the isotope's tabulated quadrupole moment Q (Stone, IAEA, INDC(NDS)-0833, 2021).", "Spin–orbit coupling is left out, which can move the gradients at and beside Ir. In our tests it moved some heavy elements' by next to nothing, and Bi's in Bi₂Se₃ by over half."], "caution": "Some of these results are doubtful; see the notes after them.", "structure": {"cell": {"a": 5.873, "b": 7.734, "c": 5.689}, "sites": [["La", "4d", 0.1462, 0.0911, 0.25], ["Ir", "4d", 0.3454, 0.4771, 0.25], ["Al", "4c", 0.5859, 0.25, 0]], "relaxed_in": "r²SCAN", "starting_structure": "a calculated one from the Open Quantum Materials Database"}, "values": {"sites": {"La": {"Vzz_1e21_V_per_m2": -10.1, "asymmetry": 0.79, "isotope": "139La", "quadrupole_coupling_size_MHz": 50.2, "highest_NQR_line_MHz": 10.0}, "Ir": {"Vzz_1e21_V_per_m2": 26.8, "asymmetry": 0.55, "Vzz_axis": "at 73° to its shortest bond (to Al)", "isotope": "191Ir", "quadrupole_coupling_size_MHz": 529, "highest_NQR_line_MHz": 277}, "Al": {"Vzz_1e21_V_per_m2": -2.48, "asymmetry": 0.07, "isotope": "27Al", "quadrupole_coupling_size_MHz": 8.79, "highest_NQR_line_MHz": 2.63}}}, "ground_state": {"method": "r²SCAN", "program": "dft", "energy_above_hull_meV_per_atom": 0, "magnetic_order": "none"}, "notes_on_the_results": {"notes": ["By Löwdin's projections in the DFT code, Ir's d orbitals hold 8.13 electrons, and dxy + dx²−y² − (dxz + dyz)/2 − dz² is −0.09, with z along the axis of Vzz. These counts move charge from anions to cations, so they compare only between sites with like neighbours, and to about 0.03 electron. A positive imbalance makes Vzz more positive, but uneven p orbitals, which aren't counted, often outweigh it.", "The gradient at Ir is less sure than the known error says.", "At La and Al, a coarser mesh of k-points may change the gradient by up to a quarter, or by 0.04 × 10²¹ V/m² where it is small."]}, "run_times": {"this_property": ["r²SCAN single point with electric field gradients (12 atoms, 756 k-points): 82 s on 4 vCPUs (Intel Xeon).", "r²SCAN single point with electric field gradients on a coarser k-mesh as a check (12 atoms, 350 k-points): 65 s on 4 vCPUs (Intel Xeon).", "r²SCAN single point (12 atoms, 350 k-points): 18 s on 16 vCPUs (Intel Xeon).", "Together these used 15 vCPU-minutes."]}}